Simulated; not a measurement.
{"formula": "Sr3Ca3TiS8", "space_group": "R-3m", "property": "lattice thermal conductivity", "of": {"temperature_K": 600}, "method": {"name": "the phonons' Boltzmann equation with three-phonon, four-phonon and isotope scattering, and wave-like tunnelling between branches, on forces from r²SCAN+rVV10", "program": "The DFT code, phono3py 4.13 and FourPhonon 1.3, with our own scripts for the force constants", "known_error": "In our test of r²SCAN near 300 K on 44 crystals that are bonded in three dimensions, it lay typically 13% above single crystals' measured values and 50% above polycrystals', and one in ten was off by a factor of 2."}, "notes": ["Sr and Ca are ordered here on sites with like surroundings, over which a real sample may mix them at random. The conductivity is the ordered model's. Scattering by disorder is left out, so the disordered alloy's may be several times lower, above all where it mixes unlike masses.", "The conductivity is a mean over directions, for the perfect lattice as it is at 0 K, whether or not that survives to this temperature.", "The force constants were fitted to the forces in 84 randomly displaced supercells, with Born charges found by perturbation theory with r²SCAN.", "The strongest bonds set the cubic forces' share, which says little of a loosely held atom.", "The carriers' medians are weighted by the heat that each mode carries, and that of the free path needn't be the product of the other two. These medians follow whichever modes still carry the heat, so more scattering can raise them.", "Branches are counted from the lowest at each wavevector.", "The phonons' mesh has 441 wavevectors, and a listed mode's share of the heat is that of all its equivalent wavevectors together. The modes nearest Γ also stand for the longer waves that the mesh misses, so their shares, and those of the lowest frequencies, depend on the mesh.", "Tunnelling between branches is in the conductivity, and is left out of the shares of the heat and of the medians.", "An element's sites are numbered in the order in which the structure lists them.", "Wavevectors q are in the reciprocal axes of the conventional cell.", "The remaining notes are on the crystal's structure and ground state.", "The gap in r²SCAN+rVV10 is typically 20 to 30% too narrow, by our tests."], "values": {"conductivity_W_per_m_K": 2.0, "conductivity_by_axis_W_per_m_K": {"a": 1.9, "b": 1.9, "c": 2.3}, "isotopically_pure_conductivity_W_per_m_K": 2.0, "conductivity_in_100_nm_grains_W_per_m_K": 1.5, "conductivity_by_axis_within_one_100_nm_grain_W_per_m_K": {"a": 1.5, "b": 1.5, "c": 1.6}, "frequency_below_which_heat_is_carried_in_100_nm_grains_cm-1": {"50%": 58, "90%": 157}, "percent_of_heat_by_the_lowest_three_branches_in_100_nm_grains": 74, "lattice_thermal_diffusivity_mm2_per_s": 1.3, "isochoric_heat_capacity_MJ_per_m3_K": 1.6, "heat_carriers": {"median_free_path_nm": 23, "median_speed_km_per_s": 2.9, "median_lifetime_ps": 8.0, "percent_of_heat_capacity_that_carries_half_the_heat": 0.66}, "frequency_below_which_heat_is_carried_cm-1": {"50%": 49, "90%": 125}, "percent_of_heat_by_frequency_cm-1": {"0 to 40": 38, "40 to 60": 25, "60 to 80": 18, "80 to 100": 6, "100 to 120": 3, "120 to 140": 2, "140 to 160": 2, "160 to 180": 1, "180 to 200": 1, "over 200": 4}, "percent_of_heat_by_branch": {"1": 34, "2": 24, "3": 23, "4": 3, "5": 2, "6": 1, "7 to 45": 13}, "modes_that_carry_the_most_heat": [{"branch": 2, "at": "q = (0, 1/7, 1/3)", "equivalent_wavevectors": 6, "frequency_cm-1": 27, "speed_km_per_s": 2.9, "lifetime_ps": 51, "percent_of_heat": 6.0}, {"branch": 3, "at": "q = (0, 0, 1/3)", "equivalent_wavevectors": 2, "frequency_cm-1": 32, "speed_km_per_s": 5.7, "lifetime_ps": 38, "percent_of_heat": 5.8}, {"branch": 1, "at": "q = (0, 1/7, 1/3)", "equivalent_wavevectors": 6, "frequency_cm-1": 26, "speed_km_per_s": 2.8, "lifetime_ps": 51, "percent_of_heat": 5.5}, {"branch": 3, "at": "q = (1/7, 0, 0)", "equivalent_wavevectors": 6, "frequency_cm-1": 39, "speed_km_per_s": 5.6, "lifetime_ps": 9.4, "percent_of_heat": 4.9}, {"branch": 1, "at": "q = (1/7, 1/7, 0)", "equivalent_wavevectors": 6, "frequency_cm-1": 35, "speed_km_per_s": 2.9, "lifetime_ps": 33, "percent_of_heat": 3.2}, {"branch": 3, "at": "q = (1/7, 0, 1/3)", "equivalent_wavevectors": 6, "frequency_cm-1": 49, "speed_km_per_s": 5.4, "lifetime_ps": 8.0, "percent_of_heat": 3.2}, {"branch": 1, "at": "q = (1/7, 0, 0)", "equivalent_wavevectors": 6, "frequency_cm-1": 22, "speed_km_per_s": 3.4, "lifetime_ps": 16, "percent_of_heat": 3.0}, {"branch": 2, "at": "q = (1/7, 0, 0)", "equivalent_wavevectors": 6, "frequency_cm-1": 25, "speed_km_per_s": 3.8, "lifetime_ps": 11, "percent_of_heat": 2.7}], "heat_capacity_weighted_anharmonic_linewidth_percent_of_frequency": 3.8, "cubic_forces_at_classical_thermal_displacements_percent_of_harmonic": 25, "four_phonon_percent_of_heat_carrying_phonons_scattering": 8, "tunnelling_percent_of_conductivity": 15}, "structure": {"cell": {"a": 8.058, "c": 20.272}, "sites": [["Sr", "9d", 0.5, 0, 0.5], ["Ca", "9e", 0.5, 0, 0], ["Ti", "3a", 0, 0, 0], ["S", "6c", 0, 0, 0.2549], ["S", "18h", 0.1481, 0.8519, 0.0699]], "relaxed_in": "r²SCAN+rVV10", "starting_structure": "a calculated one from the Alexandria database"}, "ground_state": {"method": "r²SCAN+rVV10", "program": "dft", "energy_above_hull_meV_per_atom": 55, "magnetic_order": "none"}, "notes_on_the_results": {"notes": ["The conductivity would be 9% higher without four-phonon scattering, and unchanged in the relaxation-time approximation.", "Our own correction for the longest sound waves, which phono3py's mesh samples poorly, gives 13% of the conductivity.", "The grains' walls are taken to scatter every phonon. The conductivity in grains includes 0.31 W/(m K) of tunnelling, which was calculated again with the walls' scattering added to the modes' widths. The values by axis within one grain include tunnelling.", "Tunnelling isn't calculated again for the mean values without four-phonon scattering and with one isotope of each element, but is held at 0.31 W/(m K).", "By the fitted force constants, the lowest optical mode at Γ is 72 cm⁻¹, moving the atoms mostly perpendicular to c, with 86% of its kinetic energy on Sr and 12% on S (12% on S2); and the lowest mode of the waves that double the cell, at q = (0, 1/2, 1), is 58 cm⁻¹, moving the atoms mostly perpendicular to c, with 63% of its kinetic energy on Sr, 23% on S (15% on S2) and 14% on Ca. A mode can be low because its atoms are heavy, so these shares needn't show which atom is held most loosely.", "A separate calculation of its harmonic spectrum, by frozen waves, found no imaginary mode at its own wavevectors."]}, "run_times": {"this_property": ["Drawing of randomly displaced supercells: 2 s on 4 vCPUs (Intel Xeon).", "r²SCAN+rVV10 single point, 88 runs: from 6 s (45 atoms, 4 k-points) to 33 s (75 atoms, 12 k-points) on 16 vCPUs (AMD EPYC), summing to 22 min.", "r²SCAN DFPT permittivity and Born charges with their ground state (15 atoms, 50 k-points, further k-points of its own for the field's response): 24 s on 16 vCPUs (AMD EPYC).", "phono3py and FourPhonon, phonon Boltzmann transport with three-phonon scattering and randomly sampled four-phonon processes, after a fit of force constants to given forces (15 atoms, 441 three-phonon q-points): 4.1 min on 16 vCPUs (AMD EPYC).", "Together these used 7.0 vCPU-hours."]}}